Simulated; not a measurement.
{"fragment": "Rh(CH2CHCH2)(CH2CCH2)", "formula": "RhC6H9", "face": "MnP-type RhSi(011)", "about": "Part of a network of reactions for the thermal atomic layer deposition of RhSi on itself. The slab was cut from the crystal at rev-vdW-DF2's lattice (a = 5.570, b = 3.107, c = 6.393 Å), and is 7.0 Å thick, with its lowest 50% of atoms held and Si outermost. In rev-vdW-DF2 it had the lowest surface energy of 38 endings of 9 low-index faces that aren't polar, each in its smallest cell, at chemical potentials midway between those of the film's equilibria with its two neighbouring solids. In rev-vdW-DF2's tests of this slab with Cl, CO and an adatom, a finer k-mesh than the energies' moved an energy of adsorption by up to 0.02 eV (1.2%), and more held layers by 0.05 eV (3.8%), where the percentages are of those energies' mean size. The film is taken to be this form of the crystal, though it may grow in another, or be amorphous.", "method": "Plane-wave PAW DFT. rev-vdW-DF2 made the structures and vibrations, from starts that learned potentials proposed, and r²SCAN+rVV10, optB88-vdW and RPBE are single points on those structures. optB88-vdW is close kin to rev-vdW-DF2, so their agreement shows little, and RPBE has no dispersion, so it binds large fragments too weakly. A star marks what is adsorbed. Each fragment is alone in its cell on a clean face, where a film that grows is crowded and rough. Energies are electronic, with no zero-point energy unless they say so. The slab is Rh48Si48, with its lowest 48 atoms held, in a cell of 1.58 nm² by 25 Å, with a dipole correction. Its k-mesh is 2×2 shifted for structures and 2×2 shifted for energies, which are extrapolated from a Gaussian smearing of 0.2 eV. Each energy had a search for lower electronic states. rev-vdW-DF2's also tested for a magnet, and the other methods have spin only where it found one. Free molecules and solids were relaxed in rev-vdW-DF2 too, in cells and meshes of their own, and each method has one cutoff for them and the slab. Atoms count as bonded within 1.22 times the sum of their covalent radii plus 0.1 Å, and hollows of different stacking aren't told apart. Wavenumbers are with the slab held still, so by the reduced mass the stretch of a bond to one of its atoms is too low, by up to about half where that atom is much the lighter.", "search": "The learned potential PET-MAD relaxed 112 starts, which were made by docking it at random sites. It then tried 96 changes to the lowest. Another learned potential relaxed 144 more starts. DFT relaxed 4 of the proposed structures.", "known_errors": ["Against 9 binding energies of H, O and small molecules on Ru, Rh and Ir, derived from measurements, the mean absolute error was 0.33 eV (29% of the mean size) in rev-vdW-DF2, 0.49 (43%) in r²SCAN+rVV10, 0.33 (29%) in optB88-vdW and 0.29 (25%) in RPBE. In rev-vdW-DF2, all of them were too strong. RPBE's error is mostly that of NH₃ and two alkanes, which it binds too weakly or not at all. In rev-vdW-DF2, 7 differences between them of over 0.2 eV (0.61 on average) were 25% off, and 100% had the right sign. So rev-vdW-DF2 missed our pass mark (0.2 eV and 25%, with differences under 50% off and 85% right in sign). Trends between faces are barely tested. No measured case had a halogen, a precursor or a large ligand, or was on Mo or a compound.", "In all 26 whole reactions that were checked against tabulated enthalpies (of metal halides, carbonyls and RuO₄), all four methods put the way from the gaseous precursor to the film too far uphill, by a mean 1.6 to 1.9 eV a molecule (47% to 57% of the mean size). Their spread doesn't show this error, and how it's shared among the steps is unknown.", "A random 75 early fragments were searched again, about three times as hard and from another seed. In rev-vdW-DF2 that found a state over 0.1 eV lower (3% of a mean formation energy) in 6 of them, by at most 0.8 eV. The larger ones among them had had about 50 to 65 starts on PET-MAD, where later ones have 112."], "first_starts_that_became_something_else_on_PET-MAD": {"Rh(CH2CCH2)* + CH2CHCH2*": 3}, "formation_energy_eV": {"reaction": "Rh(solid) + 6 CH4(g) → Rh(CH2CHCH2)(CH2CCH2)* + 7.5 H2(g)", "rev-vdW-DF2": 4.94, "r²SCAN+rVV10": 5.43, "optB88-vdW": 4.95, "RPBE": 6.84, "range": "1.90 eV, 34% of their mean size (0.49 eV without RPBE)", "signs": "agree"}, "in_rev-vdW-DF2": {"bonded": "Rh to 4 Rh and 2 Si; C to 1 Si (×2); C to 1 Rh", "bonds_to_the_slab_Å": {"Rh1–Si(s)": [2.38, 2.58], "Rh1–Rh(s)": [2.73, 2.9, 2.98, 3.05], "C10–Si(s)": [1.98], "C13–Rh(s)": [2.12], "C14–Si(s)": [1.92]}, "own_bonds_Å": {"Rh1–C2": 2.19, "Rh1–C5": 2.15, "C2–C5": 1.42, "Rh1–C7": 2.19, "C5–C7": 1.42, "Rh1–C13": 2.2, "C10–C13": 1.49, "C13–C14": 1.52}, "bader_charge_e": -1.27, "bader_charges_e": {"Rh1": 0.06, "C2": -0.1, "C5": -0.06, "C7": -0.09, "C10": -0.56, "C13": -0.2, "C14": -0.61}, "work_function_eV": {"clean": 4.84, "with_it": 4.37}, "d_band_centre_of_the_bonded_atoms_when_clean_eV": -2.06, "largest_move_of_a_slab_atom_Å": 0.28, "poses_and_their_eV_above_it_on_the_structures_mesh": [["Rh to 4 Rh and 2 Si; C to 1 Si (×2); C to 1 Rh", 0.0], ["Rh to 4 Rh and 2 Si; C to 1 Si (×2); C to 1 Rh", 0.03], ["Rh to 4 Rh and 2 Si; C to 1 Rh; C to 1 Si", 0.53]], "structure_Å": "Rh1 0.00 0.00 1.11; C2 -0.84 -1.29 2.67; H3 -1.62 -2.01 2.39; H4 0.04 -1.73 3.16; C5 -1.18 0.06 2.90; H6 -2.22 0.40 2.78; C7 -0.13 1.01 3.05; H8 -0.37 2.07 3.05; H9 0.78 0.73 3.59; C10 2.99 1.37 1.87; H11 3.53 1.26 2.83; H12 2.45 2.32 1.84; C13 2.16 0.19 1.47; C14 2.68 -1.14 2.00; H15 1.92 -1.75 2.49; H16 3.57 -1.05 2.64; Si(s) -0.11 -0.07 -1.47; Rh(s) 0.09 2.34 -0.84; Rh(s) 0.61 -2.27 -0.72; Rh(s) -2.04 -1.21 -0.55; Rh(s) 2.08 0.23 -0.65; Si(s) -1.82 1.16 0.09; Si(s) 4.10 1.45 0.24; Si(s) 2.93 -1.85 0.23"}, "run_times": ["a search for a fragment's poses with the learned potential PET-MAD (112 atoms): 1,179 s on 16 vCPUs (AMD EPYC).", "relaxations with a learned potential, and not DFT (112 atoms): 31 s on one shared H100.", "rev-vdW-DF2 relaxation of a slab, 5 runs (96 to 112 atoms): 34 to 341 s each on 16 vCPUs (AMD EPYC).", "rev-vdW-DF2 single point on a slab, with a search for lower electronic states, 3 runs (96 to 112 atoms): 30 to 461 s each on 16 vCPUs (AMD EPYC).", "r²SCAN+rVV10 single point on a slab, with a search for lower electronic states, 2 runs (96 to 112 atoms): 138 to 244 s each on 16 vCPUs (AMD EPYC).", "optB88-vdW single point on a slab, with a search for lower electronic states, 2 runs (96 to 112 atoms): 26 to 43 s each on 16 vCPUs (AMD EPYC).", "RPBE single point on a slab, with a search for lower electronic states, 2 runs (96 to 112 atoms): 19 to 33 s each on 16 vCPUs (AMD EPYC).", "rev-vdW-DF2 force constants of an adsorbate by finite differences in the DFT code, 3 runs (112 atoms): 690 to 1,137 s each on 16 vCPUs (AMD EPYC)."]}